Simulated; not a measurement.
{"material": "amorphous La₀.₈Si₀.₂O₁.₆ on monolayer WS₂", "family": "amorphous insulators on monolayer channels", "design": {"channel": "WS2", "host": "La", "guest": "Si", "share": 0.2, "nitrogen": 0}, "what": "one cell of amorphous La₀.₈Si₀.₂O₁.₆", "formula": "La28O56Si7", "method": "Quenched from the melt with the learned potential PET-MAD, which also gave the vibrations, and relaxed with its cell in r²SCAN (our DFT code). The gap with vibrations is from one snapshot, so its difference from the gap at rest is noisy. A gap is at Γ. It passes over one filled level for every 20 anions, and up to as many empty ones that are spread over fewer than ten atoms. The optical permittivity is from r²SCAN in VASP.", "check_against_measurements": {"summary": "This method failed its check, against 20 barriers for holes by photoemission on MoS₂ and WS₂ of one or more layers. A change of insulator was 1.31 eV off (root mean square), where 0.5 was allowed and predicting no change gives 1.28. The values were 1.0 eV off, and the worst, one each of TiO₂ and ZnO, 2.5 eV. Three changes of channel on silica were 0.95 eV off, against 0.57. Six conduction edges by internal photoemission were from 0.4 eV too low to 1.4 eV too high. These figures are from before hydrogen was tethered to the anions in the melt. The channel's gap, which the barrier for electrons subtracts, is unchecked, as are the density, the permittivity and the bonds.", "properties": {}}, "caveats": ["By our own rule, a cell is partly crystallised if its cations' strongest Bragg peak is over half a perfect crystal's. Glassy ones have 0.15 to 0.4 of it, and some lie between.", "The hybrid's gaps of these glasses can miss those of real films by about 2 eV either way. Silica's is 9.9 eV against a measured 8.9 (Afanas'ev and Stesmans, 2000)."], "quench_ps": 13.8, "partly_crystallised": false, "density_g_cm3": 5.505, "optical_permittivity_zz": 3.887, "gap_ev": {"r2scan": 4.034, "hse06": 5.101, "dielectric_dependent_pbe0": 5.905, "dielectric_dependent_pbe0_with_vibrations": 5.698}, "cations": {"La": {"anions_around": 6.643, "median_bond_angstrom": 2.484}, "Si": {"anions_around": 4.0, "median_bond_angstrom": 1.636}}, "largest_force_left_ev_angstrom": 0.064, "structure_from_learned_potential": {"lattice_angstrom": [[11.413, 0.0, 0.0], [0.0, 11.413, 0.0], [0.0, 0.0, 11.413]], "sites_fractional": [["O", 0.0641, 0.2817, 0.1614], ["La", 0.1351, 0.7147, 0.9635], ["O", 0.349, 0.3245, 0.7487], ["O", 0.7577, 0.6576, 0.8215], ["La", 0.6942, 0.3759, 0.753], ["Si", 0.7781, 0.7466, 0.3484], ["O", 0.7457, 0.7838, 0.0369], ["O", 0.6026, 0.0213, 0.0543], ["La", 0.6878, 0.8001, 0.6663], ["O", 0.0429, 0.1174, 0.8066], ["La", 0.6864, 0.2774, 0.3405], ["O", 0.8421, 0.3588, 0.1624], ["O", 0.4076, 0.3862, 0.5383], ["O", 0.311, 0.4277, 0.2024], ["O", 0.7691, 0.9617, 0.5807], ["La", 0.9151, 0.386, 0.5168], ["Si", 0.4182, 0.8774, 0.6157], ["O", 0.8946, 0.8268, 0.3603], ["O", 0.6861, 0.8255, 0.2737], ["O", 0.68, 0.1773, 0.8172], ["O", 0.0133, 0.434, 0.3208], ["La", 0.02, 0.6445, 0.3371], ["La", 0.5468, 0.8073, 0.1208], ["O", 0.3307, 0.1071, 0.787], ["La", 0.4484, 0.6598, 0.8507], ["O", 0.0841, 0.5022, 0.8707], ["La", 0.434, 0.1219, 0.2084], ["O", 0.6888, 0.4029, 0.956], ["O", 0.5682, 0.6142, 0.0244], ["La", 0.7032, 0.2088, 0.0248], ["O", 0.2423, 0.5556, 0.4152], ["La", 0.958, 0.6091, 0.7484], ["O", 0.8201, 0.8753, 0.8242], ["O", 0.7037, 0.4113, 0.5066], ["La", 0.8455, 0.0737, 0.7566], ["O", 0.8708, 0.0886, 0.0082], ["O", 0.5183, 0.9785, 0.6433], ["La", 0.0691, 0.1124, 0.0313], ["O", 0.3907, 0.8883, 0.9916], ["O", 0.8789, 0.1977, 0.5993], ["Si", 0.2675, 0.9265, 0.0491], ["O", 0.215, 0.2646, 0.925], ["La", 0.1909, 0.968, 0.3442], ["O", 0.4884, 0.7715, 0.5513], ["O", 0.0985, 0.6052, 0.1435], ["O", 0.325, 0.9514, 0.5358], ["La", 0.5996, 0.9563, 0.4182], ["La", 0.5674, 0.561, 0.424], ["O", 0.2251, 0.8259, 0.1386], ["O", 0.3119, 0.5937, 0.996], ["O", 0.1035, 0.7597, 0.7472], ["La", 0.516, 0.0099, 0.8669], ["O", 0.4553, 0.9372, 0.2731], ["O", 0.9086, 0.2434, 0.3482], ["La", 0.489, 0.4447, 0.1054], ["O", 0.8933, 0.4147, 0.7242], ["Si", 0.8067, 0.7632, 0.9106], ["O", 0.5714, 0.2599, 0.1728], ["La", 0.2192, 0.3622, 0.3861], ["O", 0.0845, 0.9913, 0.5317], ["O", 0.0123, 0.5968, 0.5468], ["O", 0.9326, 0.7061, 0.9494], ["O", 0.1665, 0.9313, 0.9461], ["La", 0.832, 0.9527, 0.1632], ["La", 0.2917, 0.655, 0.2433], ["Si", 0.9557, 0.3272, 0.2421], ["O", 0.3416, 0.8257, 0.7242], ["La", 0.9102, 0.0506, 0.4513], ["O", 0.5685, 0.8182, 0.831], ["La", 0.1676, 0.4373, 0.0503], ["La", 0.7621, 0.5492, 0.0855], ["O", 0.1767, 0.7742, 0.3838], ["O", 0.5192, 0.4868, 0.7245], ["La", 0.0846, 0.3147, 0.7535], ["O", 0.3077, 0.548, 0.6919], ["O", 0.4844, 0.6567, 0.264], ["O", 0.2619, 0.0521, 0.115], ["O", 0.0174, 0.0137, 0.224], ["O", 0.1187, 0.329, 0.5626], ["Si", 0.3949, 0.4396, 0.6702], ["O", 0.4467, 0.2319, 0.9511], ["O", 0.6257, 0.4669, 0.2582], ["O", 0.8167, 0.6311, 0.2748], ["La", 0.162, 0.9611, 0.7209], ["La", 0.209, 0.6835, 0.5724], ["La", 0.3932, 0.1604, 0.5533], ["O", 0.2937, 0.1624, 0.3776], ["O", 0.715, 0.709, 0.4702], ["O", 0.7431, 0.0628, 0.3111], ["O", 0.536, 0.1513, 0.4176], ["Si", 0.3388, 0.2304, 0.8614]]}, "structure_after_r2scan": {"lattice_angstrom": [[12.231, -0.052, -0.075], [-0.052, 11.422, 0.095], [-0.075, 0.095, 10.758]], "sites_fractional": [["O", 0.0552, 0.2883, 0.1425], ["La", 0.1369, 0.7255, 0.9609], ["O", 0.4066, 0.3164, 0.7499], ["O", 0.7663, 0.6608, 0.8307], ["La", 0.6907, 0.3834, 0.7452], ["Si", 0.7824, 0.7387, 0.367], ["O", 0.7522, 0.7673, 0.0547], ["O", 0.6254, 0.0146, 0.0511], ["La", 0.6771, 0.8094, 0.6864], ["O", 0.0396, 0.1042, 0.81], ["La", 0.6839, 0.2705, 0.3477], ["O", 0.8455, 0.3651, 0.1396], ["O", 0.3999, 0.3821, 0.5177], ["O", 0.307, 0.4242, 0.1942], ["O", 0.7654, 0.9673, 0.5916], ["La", 0.9094, 0.3952, 0.5057], ["Si", 0.4151, 0.8701, 0.6096], ["O", 0.8857, 0.8288, 0.3664], ["O", 0.6833, 0.8036, 0.2883], ["O", 0.681, 0.1825, 0.8177], ["O", 0.0052, 0.4385, 0.3077], ["La", 0.0213, 0.651, 0.3278], ["La", 0.5533, 0.8106, 0.1112], ["O", 0.3243, 0.1104, 0.7652], ["La", 0.4427, 0.6542, 0.8437], ["O", 0.0818, 0.5127, 0.8563], ["La", 0.4346, 0.1164, 0.1964], ["O", 0.6705, 0.4044, 0.9602], ["O", 0.5563, 0.6139, 0.0246], ["La", 0.7095, 0.2147, 0.033], ["O", 0.2179, 0.5455, 0.4105], ["La", 0.9497, 0.6149, 0.7458], ["O", 0.8054, 0.8833, 0.8435], ["O", 0.7042, 0.3998, 0.517], ["La", 0.8438, 0.0765, 0.7684], ["O", 0.8705, 0.0972, 0.0077], ["O", 0.5089, 0.9729, 0.6442], ["La", 0.0616, 0.1026, 0.0388], ["O", 0.3977, 0.9365, 0.0149], ["O", 0.8944, 0.2017, 0.6039], ["Si", 0.2717, 0.9405, 0.0551], ["O", 0.2237, 0.2823, 0.89], ["La", 0.1901, 0.9662, 0.3481], ["O", 0.4934, 0.7712, 0.5486], ["O", 0.115, 0.6087, 0.1421], ["O", 0.3265, 0.9485, 0.5287], ["La", 0.6076, 0.9554, 0.4209], ["La", 0.5795, 0.5649, 0.4394], ["O", 0.2388, 0.8299, 0.1432], ["O", 0.307, 0.6096, 0.9856], ["O", 0.101, 0.7668, 0.74], ["La", 0.5201, 0.0256, 0.8673], ["O", 0.4776, 0.9342, 0.2693], ["O", 0.9045, 0.2454, 0.3353], ["La", 0.4872, 0.4481, 0.1238], ["O", 0.8815, 0.4228, 0.7259], ["Si", 0.8152, 0.763, 0.9236], ["O", 0.5679, 0.2583, 0.1741], ["La", 0.2072, 0.3537, 0.377], ["O", 0.0861, 0.0082, 0.5209], ["O", 0.0072, 0.5902, 0.542], ["O", 0.9407, 0.7278, 0.9554], ["O", 0.1819, 0.937, 0.9412], ["La", 0.8232, 0.9486, 0.1586], ["La", 0.2933, 0.6528, 0.2496], ["Si", 0.9519, 0.3325, 0.225], ["O", 0.3403, 0.809, 0.7183], ["La", 0.9123, 0.0521, 0.4492], ["O", 0.5556, 0.8218, 0.8574], ["La", 0.1776, 0.4416, 0.0328], ["La", 0.7458, 0.5457, 0.0962], ["O", 0.174, 0.77, 0.3988], ["O", 0.5286, 0.5009, 0.6807], ["La", 0.0591, 0.3062, 0.7494], ["O", 0.321, 0.5285, 0.6981], ["O", 0.4741, 0.6238, 0.2738], ["O", 0.2466, 0.058, 0.1335], ["O", 0.0091, 0.0029, 0.2216], ["O", 0.1032, 0.3364, 0.5588], ["Si", 0.4098, 0.4343, 0.6567], ["O", 0.4232, 0.2016, 0.9646], ["O", 0.6373, 0.4646, 0.262], ["O", 0.8224, 0.6205, 0.2987], ["La", 0.1681, 0.9647, 0.712], ["La", 0.1988, 0.6559, 0.5874], ["La", 0.4003, 0.1591, 0.548], ["O", 0.2982, 0.1629, 0.3725], ["O", 0.7288, 0.702, 0.5017], ["O", 0.7468, 0.0621, 0.3099], ["O", 0.5426, 0.1475, 0.4157], ["Si", 0.3398, 0.2275, 0.8504]]}, "run_times": ["r²SCAN and HSE06 on the channel in our DFT code, 2 runs (3 to 12 atoms): 22 to 28 s each on 16 vCPUs (AMD EPYC, Intel Xeon).", "melt, quench and vibrations of the glass with PET-MAD, 6 runs (91 atoms): 763 to 1,144 s each on 4 vCPUs (Intel Xeon).", "r²SCAN relaxation of the glass in our DFT code, 6 runs (91 atoms): 180 to 575 s each on 16 vCPUs (AMD EPYC, Intel Xeon).", "levels of the glass in our DFT code, once with HSE06 and twice with dielectric-dependent PBE0, 6 runs (91 atoms): 192 to 446 s each on 16 vCPUs (AMD EPYC, Intel Xeon).", "melt and quench of the film with PET-MAD, 16 runs (116 atoms): 871 to 2,004 s each on 4 vCPUs (AMD EPYC, Intel Xeon).", "relaxation of the sheet on the film with PET-MAD and D3, 16 runs (152 atoms): 375 to 626 s each on 4 vCPUs (AMD EPYC).", "r²SCAN+rVV10 relaxation of the stack in our DFT code, 16 runs (152 atoms): 110 to 312 s each on 16 vCPUs (AMD EPYC, Intel Xeon)."]}